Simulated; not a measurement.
{"material": "amorphous Ge₄₂S₅₈", "nominal_atomic_percent": {"Ge": 42.0, "S": 58.0}, "how_its_cells_were_made": "A learned potential (a NEP) cooled 6 melts of about 100 atoms (starting temperature 1200 K) at 0.7 K/ps, under 0.3 GPa, and another, PET-MAD, annealed them. VASP, in r²SCAN+rVV10 without spin, then relaxed each glass's atoms and volume at 0 K. The melts were cooled under a load, which was chosen to bring six trial glasses near their measured densities. So fast a quench leaves more disorder than a real glass has, and the composition may really crystallise or unmix.", "cell": "Number 4 of 6. One cell's values scatter about the glass's.", "atoms_in_the_cell": {"Ge": 42, "S": 58}, "structure": {"method": "A learned potential's quench, last relaxed in r²SCAN+rVV10 by our DFT code.", "cubic_cell_side_angstrom": 13.626, "positions_angstrom": {"Ge": [[0.54, 2.27, 5.66], [0.72, 4.01, 13.43], [10.92, 3.52, 6.5], [4.11, 8.72, 9.36], [9.74, 10.91, 3.21], [2.61, 1.52, 8.47], [0.13, 0.56, 2.65], [11.03, 11.85, 8.22], [9.36, 2.03, 9.04], [2.75, 6.25, 1.4], [7.06, 8.79, 11.17], [0.19, 7.98, 8.95], [5.09, 13.59, 9.1], [10.46, 8.53, 3.6], [6.27, 11.14, 11.45], [7.63, 0.04, 9.15], [6.51, 6.4, 7.91], [1.24, 0.53, 0.42], [3.21, 7.2, 3.66], [11.72, 1.75, 13.63], [8.18, 11.56, 6.02], [11.87, 8.73, 0.38], [6.77, 12.97, 3.32], [11.04, 11.61, 13.07], [9.75, 8.86, 6.94], [13.06, 11.89, 3.54], [12.71, 1.48, 8.59], [5.95, 5.12, 4.25], [9.2, 5.26, 5.78], [0.82, 7.37, 12.45], [2.09, 9.53, 6.5], [9.39, 7.99, 11.83], [7.88, 6.65, 0.73], [10.24, 8.77, 9.55], [8.37, 13.53, 0.27], [5.25, 5.58, 0.77], [5.43, 5.67, 11.02], [2.27, 10.14, 3.56], [9.0, 6.5, 3.65], [4.78, 13.02, 0.48], [1.88, 4.83, 9.19], [7.22, 2.8, 1.27]], "S": [[6.15, 1.06, 13.41], [1.07, 11.04, 2.03], [8.94, 5.9, 12.5], [3.56, 13.42, 7.44], [7.61, 11.04, 2.53], [11.39, 10.64, 10.12], [12.07, 3.63, 8.48], [13.23, 0.5, 6.64], [4.98, 4.17, 12.59], [8.13, 1.02, 2.68], [9.64, 1.71, 6.72], [3.92, 6.09, 9.38], [7.16, 5.16, 9.8], [7.87, 9.41, 5.65], [5.36, 7.63, 12.16], [12.35, 8.19, 2.46], [6.48, 12.9, 5.54], [10.03, 12.21, 5.01], [12.36, 3.6, 12.54], [1.36, 8.21, 4.64], [6.81, 7.09, 3.74], [1.15, 6.44, 7.67], [9.72, 9.35, 0.23], [1.71, 5.39, 11.94], [11.08, 0.36, 9.65], [7.91, 12.68, 11.2], [2.21, 3.16, 6.95], [2.78, 12.76, 13.16], [1.69, 1.68, 3.88], [5.27, 3.77, 2.51], [0.36, 9.91, 7.79], [11.45, 8.23, 5.54], [9.11, 5.03, 2.02], [8.48, 11.7, 8.24], [9.59, 1.75, 13.01], [4.28, 1.97, 9.87], [12.96, 0.06, 12.79], [12.14, 2.12, 2.14], [4.25, 9.18, 3.19], [11.17, 12.1, 1.95], [12.58, 3.71, 5.0], [8.98, 6.63, 7.55], [4.5, 11.71, 10.21], [6.52, 8.63, 8.97], [2.21, 11.44, 5.33], [4.11, 8.97, 7.03], [1.28, 8.72, 10.75], [12.29, 6.92, 12.78], [12.97, 10.37, 13.1], [11.83, 7.14, 9.17], [7.27, 3.98, 5.65], [4.03, 5.79, 5.21], [0.89, 5.0, 1.79], [0.88, 1.28, 9.88], [2.2, 2.37, 13.24], [4.62, 13.08, 2.71], [5.67, 11.05, 13.6], [2.02, 8.2, 0.48]]}}, "density": {"method": "The volume that VASP's r²SCAN+rVV10 gave after the learned potential's quench.", "known_error": "It was about 4% under the measured density in 32 chalcogenide glasses and films.", "g_per_cm3": 3.22}, "thermal_conductivity": {"method": "Calculated by the harmonic theory of Allen and Feldman, in r²SCAN+rVV10 without spin, by our plane-wave PAW DFT code. That relaxed the cell's atoms again at its volume, to 0.003 eV/Å, and found its force constants by perturbation theory, at 300 eV and Γ. They were interpolated to 4×4×4 wavevectors, with the long-ranged forces of the Born charges. A mode's diffusivity sums its couplings to the others by the heat flux, and we gave that sum's delta function a Gaussian's standard deviation of 0.57 meV, which is four spacings of the lower half of the modes. The modes have Bose–Einstein statistics, and the structure is frozen at every temperature. Anharmonicity, the long free paths of sound waves, any electrons' heat and a film's interfaces are left out.", "known_error": "It usually reads low, and it failed its check on changes. For about 35 chalcogenide glasses and films at room temperature, it gave a median of about 0.75 of the measured value, and 0.6 to 1.15 for eight in ten. Most bulk selenides read about 0.7, as did Ge₂Sb₂Te₅, the best-measured film, while one laboratory's films and two Te-rich glasses mostly read high. It followed the changes among bulk Ge–Ga–Se glasses, but among like tellurides it did worse than assuming none. Other temperatures are unchecked, and many such glasses soften or crystallise below 600 K.", "at_300_k_w_per_m_k": 0.255, "along_x_y_and_z_at_300_k_w_per_m_k": [0.275, 0.218, 0.272], "by_temperature_w_per_m_k": {"100 K": 0.202, "150 K": 0.229, "200 K": 0.243, "250 K": 0.25, "300 K": 0.255, "400 K": 0.26, "500 K": 0.263, "600 K": 0.264}}, "dielectric_response": {"method": "Perturbation theory in r²SCAN+rVV10 by our DFT code, on one shifted k-point, with the ions' part from the harmonic modes at Γ. One soft mode can dominate that part in a cell.", "known_error": "These weren't checked against measurements, and defect levels in a quenched cell's gap can inflate them. In 99 chalcogenide cells the electronic constant was a median 6% above that of a method in VASP, and the static one 9%. In this cell, the program warned that the k-points may be too few for this response.", "electronic_dielectric_constant": 7.0, "static_dielectric_constant": 13.9, "mean_born_charges_e": {"Ge": 2.36, "S": -1.71}}, "run_times": ["r²SCAN+rVV10 relaxation, perturbation theory with a field and Allen–Feldman sums in our DFT code (100 atoms): 566 s on 16 vCPUs (AMD EPYC)."]}